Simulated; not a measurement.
{"formula": "BaMg2Cu", "space_group": "Cmcm", "property": "optical response and colour of a metal", "method": {"name": "r²SCAN", "program": "dft", "known_error": "In our tests on 21 metals, its reflectance near 633 nm missed the measured one by 4 percentage points in the median, but by 19 to 28 in copper, TiN and AuAl₂, and in an earlier test by 38 in VN."}, "notes": ["The spectrum is that of independent particles, without local fields or spin–orbit coupling. The free electrons' damping isn't calculated, but taken as 0.1 eV. The transitions between bands are smeared by 0.1 eV, and their lifetimes, which would smooth peaks and dips, are left out.", "A reflectance is a flat surface's at normal incidence, and the colour is that of its mirror reflection in daylight. They and ε are means over polarisations. The film is free-standing and has that mean ε, and the sunlight is AM1.5G. The sphere is far smaller than the wavelength, and a value for a range is a mean over photon energy. The dip is the lowest clear local minimum from 390 to 750 nm, and its place is only rough.", "r²SCAN puts the filled d bands of Cu too high, so any transitions from them begin too low, in a true metal by some tenths of an eV.", "The lowest plasmon is taken as the first energy at which ε₁ rises through zero with an ε₂ under 2, or under 5 if that zero is sharp. The strongest peak of energy loss can lie far higher. Over 8 eV ε₁ often grazes zero, so the plasmon can be many eV wide, and another zero could have counted. Its energy hasn't been tested against measurement."], "values": {"unscreened_plasma_energy_of_free_electrons_eV": 3.62, "least_unscreened_plasma_energy_over_polarisations_eV": 2.61, "polarisation_of_plasmon_and_onset": "along a", "lowest_plasmon_eV": 8.92, "interband_onset_eV": null, "reflectance_percent": {"450 nm": 67, "550 nm": 63, "633 nm": 57, "650 nm": 57}, "permittivity_at_633_nm": {"ε1": -3.5, "ε2": 18}, "dip_in_reflectance": {"wavelength_nm": 690, "reflectance_percent": 56}, "interband_ε2": {"0.5 eV": 70, "0.75 eV": 46, "1 eV": 30, "1.25 eV": 22, "1.5 eV": 16, "2 eV": 18, "3 eV": 6.0, "5 eV": 2.6}, "plasmonic_quality_−ε1/ε2_at_633_nm": 0.2, "colour_CIELAB": {"L*": 83, "a*": -4, "b*": -4, "C*": 6}, "sunlight_absorbed_by_an_opaque_piece_percent": 35, "daylight_through_a_10_nm_film_percent": 24, "width_of_hyperbolic_range_eV": 0.0, "absorption_of_a_small_sphere_in_water_um2_per_um3": {"400 to 700 nm": 21, "700 to 1350 nm": 6.6}, "mean_interband_ε2_from_800_to_2500_nm": 34}, "structure": {"cell": {"a": 4.473, "b": 11.79, "c": 8.347}, "sites": [["Ba", "4c", 0, 0.0458, 0.25], ["Mg", "8f", 0, 0.3254, 0.0619], ["Cu", "4c", 0, 0.7714, 0.25]], "relaxed_in": "r²SCAN", "starting_structure": "a calculated one from the Alexandria database"}, "ground_state": {"method": "r²SCAN", "program": "dft", "energy_above_hull_meV_per_atom": 35, "magnetic_order": "none"}, "notes_on_the_results": {"notes": ["The free electrons' plasma energy is 3.62 eV (4.3 along a, 2.6 along b and 3.7 along c). The plasmon is given for light polarised along a, where the crystal conducts best. With the transitions between bands, the lowest plasmon lies at 8.92 eV, where that polarisation's ε₁ rises through zero and ε₂, with the free electrons' part, is 0.62.", "For light polarised along a, the ε₂ of the transitions between bands is already over 1 at 0.3 eV, the lowest energy that is looked at, so no onset is given. A clear window, in which it stays under 1 just above the plasmon, is looked for only where the plasmon lies under 5 eV.", "At 633 nm, by axis, ε is −7.2 + 16i along a, −4.7 + 15i along b and 1.3 + 23i along c. Depending on the polarisation, it reflects 61% along a, 56% along b and 55% along c, a contrast of 5 points by the unrounded values.", "The absorption of a small sphere of it in water has no strong, clear peak between 0.5 and 5 eV, but rises to 157 μm² per μm³ by 5 eV. The sphere's plasmon needs ε₁ near −3.5 and a small ε₂.", "From 1.61 eV to 1.99 eV, ε₁ is negative for one polarisation and positive for another. But to count as hyperbolic it has to be larger in size than ε₂ in both, and no such range is 0.05 eV wide. Within that stretch it comes nearest at 1.80 eV, where ε is −8.1 + 14i along a, −5.6 + 16i along b and 4.5 + 17i along c."]}, "run_times": {"this_property": ["r²SCAN single point with independent-particle optics (8 atoms, 288 k-points, 144-point k-mesh for the optics, 121 bands, k·p interpolation between the k-points): 1.9 min on 4 vCPUs (AMD EPYC)."]}}